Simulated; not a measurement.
{"conductor": "Al (fcc)", "boundary": "Σ11 (332)[1-10] symmetric tilt boundary", "disorientation_deg": 50.5, "guest": "Ti", "series": ["The resistance that guests add to the Σ11 (332)[1-10] symmetric tilt boundary of Al (fcc)", "The resistance that Ti adds to conductors' grain boundaries"], "method": "Landauer transmission at zero bias between two semi-infinite perfect crystals, from plane-wave PAW DFT in our DFT code, in r²SCAN, PBEsol and LAK (the meta-GGA of Lebeda, Aschebrock and Kümmel), all on one structure. The junction's potential comes from a slab of 118 atoms, with about 15 Å or more of each crystal, k-points that span 38 Å or more, a Gaussian smearing of 0.1 eV and no search for lower electronic states. Each crystal's potential comes from a bulk run of its own. The plane waves fade out smoothly around 360 eV in r²SCAN, 330 eV in PBEsol and 570 eV in LAK. The conductance per area, G, is averaged over the electrons' energies at 300 K, with the atoms at rest, and is summed over 688 inequivalent k-points in r²SCAN, which the program refined. With G₁ and G₂ the perfect crystals' ballistic conductances, the specific resistance is 1/G − (1/G₁ + 1/G₂)/2, a formula that takes the arriving electrons' directions to be randomised. 1 fΩ m² is 10⁻¹⁵ Ω m². Those sizes and methods are of the cell with 2.67 guests per nm². The clean boundary has the same cutoffs, in its own repeat.", "structure_found_by": "The clean boundary is flat, ordered and at 0 K. 1,744 trials on interatomic potentials, ranked by the learned potential PET-MAD, proposed its forms. r²SCAN relaxed the best in a periodic bicrystal, whose boundaries are about 15 Å apart, and this is the lowest that ended soundly, or the simplest that ties with it. It was then set between two perfect crystals at r²SCAN's lattice, which were held at the offset of that bicrystal's grains, and r²SCAN relaxed the 21 Å between them again, in a slab with about 7 Å or more of each. At 0.89 guests per nm², a learned potential proposed the guest's sites, r²SCAN relaxed 6 of them, and the lowest sound one was taken. Each denser cell starts from that site in a smaller repeat, with no new search, so it needn't be the lowest form at its coverage, and whether it would form wasn't calculated. Every cell was relaxed as a bicrystal with guests at one of its two boundaries, whose grains could part and slide, and then between perfect crystals as the clean one was. The guests are an ordered array, and not a random one. The dilute guest had no moment over 0.1 μB, so no cell has spin.", "tests": "On 15 ordered grain boundaries in 11 conductors, 25 Å of each crystal in the slab changed the resistance by at most 0.5%. Relaxing a region about 10 Å thicker around each of those boundaries changed its resistance by at most 2%. As a second code, SIESTA with TBtrans repeated 200 of our smaller ordered boundaries in PBEsol, on the same structures and by the same formula. Of those, 95 had a guest, and 183 were drawn at random. It gave no result on 2 more. Our DFT code's whole resistance differed from SIESTA's by a median 1.3%, and by at most 20%. In seven null tests, in which the guest was the host's own atom in a shaken supercell, the resistance came within 1.5% of the clean boundary's, and our margin for a real change is twice that. Without the refined run, what the guests add in the main method moved by a median 0.2% of the clean boundary's resistance, and by at most 3%, in 51 cells of 19 cases. A null test at copper's coherent twin was then 3.6% off, so without that run the margin is 7% at a boundary that reflects under a tenth.", "lab_check": "We found no usable measurement of what a known amount of an impurity adds to a boundary's resistance. On elemental metals' clean boundaries this method missed its lab check, as in earlier studies, since real polycrystals resisted up to several times as much.", "the_dilute_site": {"about": "In r²SCAN, PBEsol and RPBE, on r²SCAN's structures, scaled to each method's lattice, at a fixed length and at 0 K. A negative energy favours the boundary over the guest's lowest site in the bulk. In 20 tests, twice the area moved such an energy by about 0.04 eV on average (3 to 6% of the mean size), and by 0.2 eV at most. The lab check above isn't of these energies.", "sort": "in place of Al", "distance_from_the_boundary's_plane_A": 1.64}, "by_coverage": [{"guests_per_nm2": 0.89, "guests'_spacing_along_their_rows_and_between_those_A": [8.5, 13.3], "doubts": ["Some of these results are doubtful; see the notes after them."], "results": {"r²SCAN": {"specific_resistance_fOhm_m2": 0.457, "conductance_per_fOhm_m2": 0.8503, "perfect_crystal's_ballistic_conductance_per_fOhm_m2": 1.39, "percent_of_channels_reflected": 38.8, "program's_estimate_of_the_k_sum's_error_in_the_conductance_percent": 0.9}, "PBEsol": {"specific_resistance_fOhm_m2": 0.398, "conductance_per_fOhm_m2": 0.9255, "perfect_crystal's_ballistic_conductance_per_fOhm_m2": 1.46, "percent_of_channels_reflected": 36.8, "program's_estimate_of_the_k_sum's_error_in_the_conductance_percent": 0.7}, "LAK": {"specific_resistance_fOhm_m2": 0.47, "conductance_per_fOhm_m2": 0.8296, "perfect_crystal's_ballistic_conductance_per_fOhm_m2": 1.36, "percent_of_channels_reflected": 39.0, "program's_estimate_of_the_k_sum's_error_in_the_conductance_percent": 0.9}}, "clean_boundary's_specific_resistance_fOhm_m2": {"r²SCAN": 0.367, "PBEsol": 0.311, "LAK": 0.381}, "added_resistance_fOhm_m2": {"r²SCAN": 0.09, "PBEsol": 0.087, "LAK": 0.09}, "added_as_percent_of_the_clean": {"r²SCAN": 24, "PBEsol": 28, "LAK": 24}, "agreement": "All 3 methods with a value have it raise the resistance, by 24% to 28%.", "in_r²SCAN": {"guest's_neighbours_within_1.25_times_its_shortest_bonds_A": {"Al": [2.72, 2.72, 2.79, 2.8, 2.8, 2.81, 2.81, 2.83, 2.83, 2.85, 2.85, 2.9]}, "widening_over_the_clean_boundary_A": -0.03, "grains'_slide_from_the_start_A": 0.03, "largest_change_in_a_distance_under_3.5_A_from_the_start_A": 0.06, "guest's_Bader_charge_e": "left out, as the program doubted its basins"}, "notes_on_the_results": {"doubts": ["In r²SCAN and PBEsol and LAK this cell or the clean one lacks the second, refined self-consistent run, so their difference is less sure."]}}, {"guests_per_nm2": 2.67, "guests'_spacing_along_their_rows_and_between_those_A": [2.8, 13.3], "doubts": ["Some of these results are doubtful; see the notes after them."], "results": {"r²SCAN": {"specific_resistance_fOhm_m2": 0.605, "conductance_per_fOhm_m2": 0.7556, "perfect_crystal's_ballistic_conductance_per_fOhm_m2": 1.39, "percent_of_channels_reflected": 45.7, "program's_estimate_of_the_k_sum's_error_in_the_conductance_percent": 0.7}, "PBEsol": {"specific_resistance_fOhm_m2": 0.545, "conductance_per_fOhm_m2": 0.8148, "perfect_crystal's_ballistic_conductance_per_fOhm_m2": 1.46, "percent_of_channels_reflected": 44.4, "program's_estimate_of_the_k_sum's_error_in_the_conductance_percent": 0.8}, "LAK": {"specific_resistance_fOhm_m2": 0.62, "conductance_per_fOhm_m2": 0.7386, "perfect_crystal's_ballistic_conductance_per_fOhm_m2": 1.36, "percent_of_channels_reflected": 45.8, "program's_estimate_of_the_k_sum's_error_in_the_conductance_percent": 0.6}}, "clean_boundary's_specific_resistance_fOhm_m2": {"r²SCAN": 0.367, "PBEsol": 0.311, "LAK": 0.381}, "added_resistance_fOhm_m2": {"r²SCAN": 0.238, "PBEsol": 0.233, "LAK": 0.239}, "added_as_percent_of_the_clean": {"r²SCAN": 65, "PBEsol": 75, "LAK": 63}, "agreement": "All 3 methods with a value have it raise the resistance, by 63% to 75%.", "in_r²SCAN": {"guest's_neighbours_within_1.25_times_its_shortest_bonds_A": {"Al": [2.73, 2.73, 2.79, 2.8, 2.8, 2.81, 2.81, 2.84, 2.84, 2.9], "Ti": [2.82, 2.82]}, "widening_over_the_clean_boundary_A": -0.04, "grains'_slide_from_the_start_A": 0.03, "largest_change_in_a_distance_under_3.5_A_from_the_start_A": 0.16, "guest's_Bader_charge_e": "left out, as the program doubted its basins"}, "notes_on_the_results": {"doubts": ["In r²SCAN and PBEsol and LAK this cell or the clean one lacks the second, refined self-consistent run, so their difference is less sure."]}}], "the_boundary": {"about": "In r²SCAN, for the clean boundary in the periodic bicrystal. A bond joins atoms within 3.41 Å. An atom is disturbed if its neighbours lie, as a root mean square, over a tenth of the shortest bond from their places in either grain.", "lattice_constants_A": [3.995, 3.995, 3.995], "energy_J_m2": 0.542, "excess_volume_A3_per_A2": 0.36, "repeat's_area_A2": 37.4, "the_boundary's_plane_is": "a glide plane", "disturbed_atoms_per_nm2": 32.1, "net_bonds_missing_per_nm2": 16.0, "shortest_distances_A": {"bicrystal": {"Al–Al": 2.66}, "bulk": {"Al–Al": 2.82}}}, "structure_at_2.67_guests_per_nm2": {"guest's_place_among_the_atoms_between_counted_from_0": 20, "repeat_in_the_plane_A": [[2.8246, 0.0, 0.0], [0.0, 13.2488, 0.0]], "lower_crystal": {"fills_the_heights_below_A": 4.475, "vectors_A": [[-2.8246, 0.0, 0.0], [0.0, -13.2488, 0.0], [1.4123, 2.4089, 0.4258]], "atoms_A": [["Al", 0.716, 8.745, 7.243]]}, "atoms_between_A": [["Al", 0.716, 7.551, 4.695], ["Al", 2.129, 9.95, 5.132], ["Al", 0.716, 12.349, 5.554], ["Al", 2.129, 1.515, 5.977], ["Al", 0.716, 3.913, 6.422], ["Al", 2.129, 6.319, 6.819], ["Al", 0.716, 8.749, 7.26], ["Al", 2.129, 11.161, 7.694], ["Al", 0.716, 0.313, 8.104], ["Al", 2.129, 2.697, 8.585], ["Al", 0.716, 5.129, 8.981], ["Al", 2.129, 7.565, 9.356], ["Al", 0.716, 9.987, 9.825], ["Al", 2.129, 12.403, 10.243], ["Al", 0.716, 1.501, 10.765], ["Al", 2.129, 3.903, 11.126], ["Al", 0.716, 6.365, 11.488], ["Al", 2.129, 8.732, 11.912], ["Al", 0.716, 11.244, 12.356], ["Al", 2.129, 0.34, 13.026], ["Ti", 0.716, 2.751, 13.264], ["Al", 2.129, 5.194, 13.571], ["Al", 0.716, 7.517, 14.234], ["Al", 2.129, 9.953, 14.311], ["Al", 0.717, 0.931, 15.52], ["Al", 2.129, 3.317, 15.53], ["Al", 2.129, 11.884, 16.165], ["Al", 0.717, 9.324, 16.579], ["Al", 2.129, 6.866, 16.727], ["Al", 0.717, 4.579, 17.48], ["Al", 2.129, 2.024, 17.877], ["Al", 0.717, 12.928, 18.319], ["Al", 2.129, 10.519, 18.7], ["Al", 0.717, 8.079, 19.059], ["Al", 2.13, 5.738, 19.561], ["Al", 0.717, 3.306, 19.97], ["Al", 2.13, 0.894, 20.45], ["Al", 0.717, 11.72, 20.832], ["Al", 2.13, 9.304, 21.225], ["Al", 0.718, 6.924, 21.693], ["Al", 2.13, 4.511, 22.101], ["Al", 0.718, 2.105, 22.549], ["Al", 2.13, 12.927, 22.984], ["Al", 0.718, 10.509, 23.4], ["Al", 2.13, 8.111, 23.834], ["Al", 0.718, 5.699, 24.256], ["Al", 2.13, 3.297, 24.684], ["Al", 0.718, 0.891, 25.112]], "upper_crystal": {"fills_the_heights_above_A": 25.334, "vectors_A": [[2.8246, 0.0, 0.0], [0.0, 13.2488, 0.0], [-1.4123, -2.4089, 0.4258]], "atoms_A": [["Al", 2.131, 4.506, 22.14]]}}, "run_times": ["r²SCAN relaxation between two leads, in our DFT code (80 atoms): 9 s on one H200.", "r²SCAN relaxation of a bicrystal and its third vector, in our DFT code (204 atoms): 17 s on one H100.", "r²SCAN relaxation of a bicrystal and its third vector, in our DFT code (204 atoms): 18 s on 32 vCPUs (AMD EPYC).", "r²SCAN relaxation between two leads, in our DFT code, 2 runs (80 to 240 atoms): 13 to 21 s each on one H100.", "r²SCAN transmission in our DFT code, 3 runs (118 to 354 atoms): 54 to 279 s each on one H100.", "PBEsol transmission in our DFT code, 3 runs (118 to 354 atoms): 42 to 268 s each on one H100.", "LAK transmission in our DFT code, 2 runs (118 to 354 atoms): 92 to 495 s each on one H100.", "LAK transmission in our DFT code (118 atoms): 1,239 s on 32 vCPUs (Intel Xeon).", "r²SCAN relaxation of a bicrystal and its third vector, in our DFT code, 2 runs (68 atoms): 21 to 51 s each on 16 vCPUs (AMD EPYC 9755, Intel Xeon)."]}